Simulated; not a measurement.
{"step": "ScCp3* → ScCp2* + (Cp)*", "covered_by": "C2H5*, 7 in the cell, or 3.4 a nm²", "abbreviations": {"Cp": "cyclopentadienyl, C5H5"}, "face": "Al₃Sc(111)", "about": "Part of a network of reactions for the thermal atomic layer deposition of Al3Sc on itself. The slab was cut from the crystal at rev-vdW-DF2's lattice (a = 4.094 Å), and is 7.3 Å thick, with its lowest 50% of atoms held and Al and Sc outermost. In rev-vdW-DF2 it had the lowest surface energy of 9 endings of 5 low-index faces that aren't polar, each in its smallest cell, at chemical potentials midway between those of the film's equilibria with its two neighbouring solids. In rev-vdW-DF2's tests of this slab with Cl, CO and an adatom, a finer k-mesh than the energies' moved an energy of adsorption by up to 0.03 eV (2.3%), a wider cell (where the site was the same) by 0.04 eV (2.8%), and more held layers by 0.11 eV (7.6%), where the percentages are of those energies' mean size.", "method": "Plane-wave PAW DFT in our DFT code. rev-vdW-DF2 made the structures and vibrations, from starts that learned potentials proposed, and r²SCAN+rVV10, optB88-vdW and RPBE are single points on those structures. optB88-vdW is close kin to rev-vdW-DF2, so their agreement shows little. RPBE has no dispersion, so it binds large fragments too weakly, to the slab and to each other. A star marks what is adsorbed. Energies are electronic, with no zero-point energy unless they say so. PET-MAD ran with D3 dispersion. The slab is Al84Sc28, with its lowest 56 atoms held, in a cell of 2.03 nm² by 27.5 Å, with a dipole correction. Its k-mesh is 2×2 shifted for structures and 2×2 shifted for energies, which are extrapolated from a Gaussian smearing of 0.2 eV. Each energy had a search for lower electronic states. rev-vdW-DF2's also tested for a magnet, and the other methods have spin only where it found one. In a bond or a structure the slab's atoms are marked (s) and the layer's (l), and z is from the slab's highest atom under the layer alone. Atoms count as bonded within 1.22 times the sum of their covalent radii plus 0.1 Å, and hollows of different stacking aren't told apart. Wavenumbers are with the slab held still, so by the reduced mass the stretch of a bond to one of its atoms is too low, by up to about half where that atom is much the lighter. The layer is held still too, so the stretch of a heavy atom's bond to one of its light atoms can be several times too low. The layer's copies are spectators, and whatever the equation names is added to them. Every structure has that same count, which stay whole on the slab but are arranged anew, and its energy is taken against the layer alone, as its own search arranged it, which needn't be the lowest way. What is added can squeeze the spectators into the rest of a small cell, which can cost more than on a wide face at this coverage. Only a metal atom that is added, bare or in a complex, may bond to spectators, and not if one of its ligands is their like. Any other bond to one counts as another species, and so as another step. Whether such a layer would form, or last at a process's temperature, isn't tested here. Each reactant and product is at its lowest found, in a cell of its own with the whole layer. But ScCp3* was sought by landing the free molecule, so a lower form may lie behind a barrier. A path may pass through such a form, and the values still count from the given one.", "the_layer_alone_in_rev-vdW-DF2": {"copies_by_their_bonds": {"C to 1 Al and 1 Sc; H to 1 Sc": 4, "C to 1 Al and 1 Sc; C to 1 Sc": 3}}, "search": "The learned potential PET-MAD began 64 scans, tried tops in 128 further arrangements of the spectators, and refined the lowest. DFT tried 3 of its lowest paths, and a lower one may exist. Moves between sites, of the spectators too, are taken to be faster than the step.", "known_errors": ["Against 15 barriers of small molecules on Ru, Rh, Ir and NiAl, derived from measurements (three are those of functionals that match molecular beams, one of them RPBE), the mean absolute error was 0.41 eV (46% of the mean size) in rev-vdW-DF2, 0.50 (55%) in r²SCAN+rVV10, 0.35 (39%) in optB88-vdW and 0.16 (18%) in RPBE. On average rev-vdW-DF2 put the 7 from the gas 0.56 eV (77%) too low, the 5 splittings on the surface 0.29 eV (31%) too low and the 3 recombinations 0.28 eV (22%) too high. In rev-vdW-DF2, 29 differences between them of over 0.2 eV (0.87 on average) were 58% off, and 86% had the right sign. So rev-vdW-DF2 missed our pass mark (0.2 eV and 25%, with differences under 50% off and 85% right in sign). RPBE met it. Trends between faces are barely tested. No measured case had a halogen, a precursor or a large ligand, or was on Mo or a silicide.", "In all 26 whole reactions that were checked against tabulated enthalpies (of metal halides, carbonyls and RuO₄), all four methods put the way from the gaseous precursor to the film too far uphill, by a mean 1.6 to 1.9 eV a molecule (47% to 57% of the mean size). Their spread doesn't show this error, and how it's shared among the steps is unknown.", "That check is of clean faces. Among spectators only two values were checked, water's binding among O on Ru and CO's barrier to burning among O on Rh (with 0.44 of a layer, against the measured 0.5), and the mean absolute error was 0.18 eV (20% of the mean size) in rev-vdW-DF2, 0.33 (37%) in r²SCAN+rVV10, 0.18 (21%) in optB88-vdW and 0.27 (30%) in RPBE. These are too few for a pass.", "A lower arrangement may exist. A fragment that is no step's reactant has seldom had such a start.", "Of 161 random states and tops on covered faces, a search twice as long from another seed found one lower by over 0.1 eV for 29 (18%), by 1.12 eV at most, and only a higher one for 25. It found one for 1 of the 2 that had none.", "In 14 random cases with no spin in the narrower cells, VASP's r²SCAN+rVV10 gave the saddles' heights over their two ends within 0.008 eV of this program's on average (1.0% of their mean size), and 0.04 eV at worst."], "outcome": "On the lowest proposed path DFT couldn't converge this step's saddle, so the barrier is only an estimate, which may be too high or too low. The top is no stationary point: DFT relaxed it with its reacting coordinates held where PET-MAD's path was highest, and with springs on any other bond within the adsorbate that was about to part. ", "in_rev-vdW-DF2": {"apart": {"ScCp3*": "C to 1 Sc (×5)"}, "at_the_top": {"bonds_to_the_slab_Å": {"C12–Sc(s)": [2.57], "C14–Sc(s)": [2.57], "C16–Sc(s)": [2.55], "C18–Sc(s)": [2.52], "C20–Sc(s)": [2.55]}, "own_bonds_Å": {"Sc1–C2": 2.47, "Sc1–C4": 2.49, "C2–C4": 1.42, "Sc1–C6": 2.51, "C4–C6": 1.42, "Sc1–C8": 2.49, "C6–C8": 1.41, "Sc1–C10": 2.45, "C2–C10": 1.42, "C8–C10": 1.42, "C12–C14": 1.41, "C14–C16": 1.42, "C16–C18": 1.43, "C12–C20": 1.42, "C18–C20": 1.42, "Sc1–C22": 2.46, "Sc1–C24": 2.47, "C22–C24": 1.42, "Sc1–C26": 2.5, "C24–C26": 1.41, "Sc1–C28": 2.5, "C26–C28": 1.42, "Sc1–C30": 2.48, "C22–C30": 1.42, "C28–C30": 1.42}, "bader_charge_e": -0.11, "bader_charges_e": {"Sc1": 1.67, "C2": -0.13, "C4": -0.16, "C6": -0.14, "C8": -0.15, "C10": -0.17, "C12": -0.14, "C14": -0.15, "C16": -0.22, "C18": -0.2, "C20": -0.16, "C22": -0.15, "C24": -0.14, "C26": -0.15, "C28": -0.15, "C30": -0.14}, "work_function_eV": {"the_layer_alone": 3.45, "with_it": 3.02}, "wavenumbers_cm-1": "40 47 53 68 79 88 92 111 112 130 134 173 196 238 246 252 267 277 297 336 382 590 593 601 603 606 607 731 746 756 768 778 781 784 788 800 815 825 830 832 834 834 836 849 877 879 883 901 996 1004 1006 1008 1012 1014 1047 1053 1053 1057 1059 1063 1109 1127 1128 1241 1247 1252 1340 1352 1355 1358 1363 1366 1408 1414 1426 1427 1430 1432 3095 3098 3108 3109 3121 3123 3124 3128 3129 3138 3145 3148 3152 3154 3154", "to_the_nearest_spectators_Å": ["Sc1–C(l) 2.52", "Sc1–C(l) 2.76", "Sc1–H(l) 2.24", "H21–H(l) 2.05", "H9–H(l) 2.12", "H19–H(l) 2.23"]}}, "notes": ["On the clean face's lowest proposed path DFT found no saddle, as it only falls towards the products, so there is no top to compare.", "In RPBE the reactant lies above the free molecule at this structure, so barriers and rates from that state mean little there."], "doubts": ["The barrier to getting through the layer from the gas has no estimate here, and may be what limits this step."], "run_times": ["a search for a fragment's layers with the learned potential PET-MAD (287 atoms): 15,660 s on 16 vCPUs (Intel Xeon).", "anneals by molecular dynamics, and relaxations with a learned potential, and not DFT (161 atoms): 42 s on one shared H100.", "relaxations with a learned potential, and not DFT (161 atoms): 2 s on one shared H100.", "rev-vdW-DF2 relaxation of a slab in our DFT code, 5 runs (161 atoms): 114 to 384 s each on 16 vCPUs (AMD EPYC, Intel Xeon).", "rev-vdW-DF2 single point on a slab in our DFT code, with a search for lower electronic states, 4 runs (161 to 192 atoms): 58 to 582 s each on 16 vCPUs (AMD EPYC, Intel Xeon).", "a search for a fragment's poses with the learned potential PET-MAD (143 atoms): 1,975 s on 16 vCPUs (AMD EPYC).", "a search for a step's saddles with the learned potential PET-MAD, 2 runs (143 to 192 atoms): 3,047 to 10,213 s each on 16 vCPUs (AMD EPYC, Intel Xeon).", "a search for a fragment's poses among spectators with the learned potential PET-MAD (192 atoms): 1,229 s on 16 vCPUs (Intel Xeon).", "rev-vdW-DF2 search for a saddle and its ends in our DFT code, with the learned potential PET-MAD choosing the steps (192 atoms): 10,728 s on 16 vCPUs (Intel Xeon).", "r²SCAN+rVV10 single point on a slab in our DFT code, with a search for lower electronic states, 2 runs (161 to 192 atoms): 236 to 395 s each on 16 vCPUs (Intel Xeon).", "optB88-vdW single point on a slab in our DFT code, with a search for lower electronic states, 2 runs (161 to 192 atoms): 80 to 87 s each on 16 vCPUs (Intel Xeon).", "RPBE single point on a slab in our DFT code, with a search for lower electronic states, 2 runs (161 to 192 atoms): 29 to 72 s each on 16 vCPUs (AMD EPYC, Intel Xeon).", "rev-vdW-DF2 force constants of an adsorbate by finite differences in our DFT code, 6 runs (192 atoms): 1,198 to 4,249 s each on 16 vCPUs (AMD EPYC, Intel Xeon)."]}